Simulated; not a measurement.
{"formula": "CaMnSn", "space_group": "P4/nmm", "property": "effective masses", "method": {"name": "r²SCAN without spin–orbit coupling or phonons, as the bare bands' conductivity masses, averaged over each edge's carriers at 300 K", "program": "The DFT code and BoltzTraP2 26.3.1", "known_error": "We have no test on magnets, whose masses depend strongly on the functional."}, "notes": ["A carrier's mass is the harmonic mean over directions.", "The distance to the next band is the least at one k-point, among the states within 0.1 eV of the edge.", "Spin–orbit coupling on its heavy atoms can change the masses markedly.", "Spin–orbit coupling splits a degenerate valence top, and can make the holes' density-of-states mass lighter.", "The moments are held in their order, which a real crystal may have lost at 300 K. Another order, even of nearly the same energy, can halve or double a heavy mass.", "The remaining notes are on the crystal's structure and ground state.", "The ground state's two gaps alone don't show whether spin–orbit coupling has inverted the bands.", "r²SCAN can choose the wrong magnetic order, or give one to a crystal that really has none."], "caution": "Some of these results are doubtful; see the notes after them.", "values": {"electron_mass_mₑ": 0.64, "electron_masses_by_direction_mₑ": {"in the ab plane": 0.57, "along c": 0.84}, "electron_density_of_states_mass_mₑ": 1.4, "effective_density_of_conduction_states_at_300_K_per_cm3": 4.3e+19, "distance_to_the_next_conduction_band_of_its_spin_eV": 0.0, "hole_mass_mₑ": 0.46, "hole_masses_by_direction_mₑ": {"in the ab plane": 0.31, "along c": 9.1}, "hole_density_of_states_mass_mₑ": 1.6, "effective_density_of_valence_states_at_300_K_per_cm3": 5e+19, "distance_to_the_next_valence_band_of_its_spin_eV": 0.0}, "structure": {"origin_choice": 2, "cell": {"a": 4.507, "c": 7.428}, "sites": [["Ca", "2c", 0.25, 0.25, 0.3267], ["Mn", "2a", 0.75, 0.25, 0], ["Sn", "2c", 0.25, 0.25, 0.7737]], "relaxed_in": "r²SCAN", "starting_structure": "a measured one from the Crystallography Open Database"}, "ground_state": {"method": "r²SCAN", "program": "dft", "energy_above_hull_meV_per_atom": 0, "magnetic_order": "antiferromagnetic"}, "notes_on_the_results": {"notes": ["Two bands of one spin meet at the valence top.", "The real crystal may be a metal, without these band edges.", "The magnetic cell is twice as large as the crystal's primitive cell. That folds the bands, so the next band can be the same one, brought from another wavevector.", "The remaining notes are on the crystal's structure and ground state.", "Calculated moments can open a gap as narrow as this crystal's in one that is really a metal, as r²SCAN's do in TaSe₂, though a real gap may also be wider."]}, "run_times": {"this_property": ["r²SCAN single point with band energies, 6 runs (12 atoms, 128 k-points, spin-polarised): from 12 s (bands at 30 k-points) to 37 s (bands at 239 k-points) on 16 vCPUs, summing to 2.7 min.", "BoltzTraP2, band interpolation and Boltzmann transport (12 atoms, 22 bands, 623 irreducible k-points): 38 s on 4 vCPUs (AMD EPYC).", "Together these used 45 vCPU-minutes."]}}